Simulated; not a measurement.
{"formula": "C5H12N2O3", "space_group": "P2/c", "property": "spin–orbit splittings at the band edges", "method": {"name": "r²SCAN with spin–orbit coupling", "program": "dft", "known_error": "In our tests on 11 semiconductors with no atom heavier than tellurium, r²SCAN's split-off energies were typically 5% under the measured ones (in Carrier and Wei, arXiv:cond-mat/0403409), while its gaps are usually too narrow, and its spin splittings have had only one test against measurement (Sakano et al., arXiv:1205.3005)."}, "notes": ["The bands, and so the gap, were made self-consistent with spin–orbit coupling, with no atom moved.", "The crystal has an inversion, which with time reversal keeps every level twofold, so no band's spins are split.", "Coordinates of k are in the reciprocal axes of the conventional cell.", "The remaining notes are on the crystal's structure and ground state.", "In a crystal of molecules, the gap in r²SCAN+rVV10 was typically 35 to 45% narrower than by G₀W₀ in our tests."], "values": {"r²SCAN_gap_without_the_coupling_eV": 5.83, "r²SCAN_gap_with_the_coupling_eV": 5.83, "valence_top_at": "zone-boundary point k = (0.5, 0.5, 0)", "conduction_bottom_at": "Γ", "valence_spin_splitting_meV": 0, "valence_spin_splitting_coefficient_α_eV_Å": 0, "conduction_spin_splitting_meV": 0, "conduction_spin_splitting_coefficient_α_eV_Å": 0}, "structure": {"cell": {"a": 6.727, "b": 4.474, "c": 11.807, "beta": 96.16}, "sites": [["C", "2e", 0, 0.1329, 0.25], ["C", "4g", 0.2916, 0.4948, 0.9762], ["C", "4g", 0.4315, 0.44, 0.8865], ["H", "4g", 0.1281, 0.2501, 0.6947], ["H", "4g", 0.1552, 0.3634, 0.9585], ["H", "4g", 0.2308, 0.0956, 0.1547], ["H", "4g", 0.2516, 0.2669, 0.4782], ["H", "4g", 0.3659, 0.4758, 0.3044], ["H", "4g", 0.461, 0.1992, 0.8797], ["O", "2e", 0, 0.4123, 0.25], ["O", "4g", 0.3834, 0.4058, 0.0858], ["N", "4g", 0.1273, 0.0233, 0.6916]], "relaxed_in": "r²SCAN+rVV10", "starting_structure": "a measured one from the Crystallography Open Database"}, "ground_state": {"method": "r²SCAN+rVV10", "program": "dft", "energy_above_hull_meV_per_atom": 152, "magnetic_order": "none"}, "notes_on_the_results": {"notes": ["Without the coupling, neither edge is a threefold level that lies clear of the other bands, so no split-off energy is given.", "The remaining notes are on the crystal's structure and ground state.", "Its volume ends 6% smaller than in the measured structure from which it began. The calculation leaves out thermal and zero-point expansion."]}, "run_times": {"this_property": ["r²SCAN single point (44 atoms, 30 k-points): 19 s on 4 vCPUs (Intel Xeon).", "r²SCAN single point (44 atoms, 126 k-points): 8 s on 16 vCPUs (AMD EPYC).", "r²SCAN single point with band energies, 3 runs (44 atoms, 30 k-points): from 5 s (bands at 15 k-points) to 15 s (bands at 85 k-points) on 16 vCPUs (AMD EPYC), summing to 27 s.", "r²SCAN+SOC single point with band energies (44 atoms, 30 k-points, with a search for the band edges over many further k-points): 15 s on 16 vCPUs (AMD EPYC).", "Together these used 15 vCPU-minutes."]}}